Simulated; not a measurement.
{"formula": "As4Te3", "space_group": "R-3m", "property": "Bader charges", "method": {"name": "r²SCAN+rVV10, with Bader's analysis of the density", "program": "our DFT code", "known_error": "In our tests on over 100 crystals, our DFT code's and VASP's mean charges of an element differed by 0.01 e in the median, and by about 0.3 e at most, in perchlorates, where our DFT code's match a calculation with all the electrons."}, "notes": ["Sites are numbered by element in the order of the structure's list, and are given only where an element's atoms differ by 0.05 e or more.", "A Bader charge is not an oxidation state: in a salt it's usually smaller, and in an alloy it also counts how the atoms share the space.", "Our own script averages the atoms' charges, and gives any maximum of the density on a bond between two like atoms of a non-metal or metalloid to those atoms.", "Electrons between the atoms, as in an electride, count as an atom's unless the density has a maximum there.", "The values leave out spin–orbit coupling."], "caution": "The crystal's structure or ground state is in some doubt; see the notes after the results.", "values": {"mean_charges_e": {"As": 0.07, "Te": -0.09}, "charges_of_unlike_sites_e": {"As1": -0.02, "As2": 0.16, "Te1": -0.18, "Te2": -0.05}, "mean_basin_volumes_Å3": {"As": 22.2, "Te": 30.4}}, "structure": {"cell": {"a": 3.988, "c": 39.202}, "sites": [["As", "6c", 0, 0, 0.151], ["As", "6c", 0, 0, 0.2855], ["Te", "3a", 0, 0, 0], ["Te", "6c", 0, 0, 0.4223]], "relaxed_in": "r²SCAN+rVV10", "starting_structure": "a calculated one from the Alexandria database"}, "ground_state": {"method": "r²SCAN+rVV10", "program": "our DFT code", "energy_above_hull_meV_per_atom": 51, "magnetic_order": "none"}, "notes_on_the_results": {"notes": ["The remaining notes are on the crystal's structure and ground state.", "Another structure of this formula, one built by analogy with a form of Sb₄Te₃, in space group R-3m too but with its atoms arranged differently, lies 8 meV per atom below the crystal."]}, "run_times": {"this_property": ["Our DFT code, r²SCAN+rVV10 single point with Bader charges (7 atoms, 675 k-points): 29 s on 4 vCPUs (Intel Xeon)."]}}